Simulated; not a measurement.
{"material": "amorphous Ti₆₅Ga₁₃La₁₂Hf₁₀ oxide", "family": "optical oxide films and glasses", "design": {"base": "Ti", "second": "Ga", "second_percent": 13, "third": "La", "third_percent": 12, "fourth": "Hf", "fourth_percent": 10}, "nominal_atomic_percent": {"Ga": 4.52, "Hf": 3.48, "La": 4.17, "O": 65.22, "Ti": 22.61}, "method": "One cell of this glass, which learned potentials quenched from the melt and DFT then relaxed. One cell's values scatter about the glass's. Springs kept the hot anions from pairing. So fast a quench leaves more disorder than a real glass has, and the composition may really crystallise or unmix. VASP then calculated the cells in r²SCAN+rVV10 at one k-point, without spin. A cell counts as relaxed if no force is over 0.15 eV/Å. A learned potential proposes how the ions follow a strain or a field, and directions in which it slides are pinned. That can leave one cell's modulus a fifth too high. The moduli are Voigt's averages, an upper bound. Neighbours are counted within 1.32 times the cation's usual distance to its three nearest anions, and their means are over the cations. The mean bond length averages each kind of bond's median. The formation energy is from the elements' crystals and molecules, whose runs had their own cutoff and k-meshes, with no correction. The electrons' responses are plain r²SCAN's. The spectrum is of independent electrons on a finer mesh, with the empty bands raised by HSE06's shift. Tauc's line is fitted where α is 30,000 to 200,000 per cm, and no gap is given where it ends well below the cells' lowest transitions. The index is at 633 nm, from ε∞ in a finite field, with that spectrum's dispersion.", "check_against_measurements": {"summary": "Against measurements on dense films and bulk glasses of oxides and oxynitrides, this method's mean error, and its root-mean-square error in a change, were: density 1% low and 5% (45 cases); Young's modulus 18% low and 21% (29 cases); index 1% high and 3% (34 cases); dielectric constant κ 3% low and 37% (76 cases); Tauc gap 13% low and 23% (31 cases, and 1 with no value). Over amorphous materials of all sorts, they were 1% high and 2% for 50 bond lengths, and 1% high and 13% for 53 coordination numbers. No formation energy or thermal conductivity was compared.", "properties": {"density": {"bar": "met", "least_change_taken_as_resolved": "12%"}, "Young's modulus": {"bar": "missed, with an error in a change of 21% (23% among films), against a bar of 11% and 64% for predicting no change", "least_change_taken_as_resolved": "26%"}, "refractive index": {"bar": "missed, with an error in a change of 4.1% among films, against a bar of 3.5% and 19% for predicting no change", "least_change_taken_as_resolved": "7%"}, "dielectric constant κ": {"bar": "missed, with an error in a change of 37% (45% among films), against a bar of 15% and 90% for predicting no change", "least_change_taken_as_resolved": "57%"}, "Tauc gap": {"bar": "missed, with an error in a change of 23%, against a bar of 9% and 39% for predicting no change", "least_change_taken_as_resolved": "26%"}, "mean bond length": {"bar": "missed, with an error in a change of 2.7% among films, against a bar of 2% and 22% for predicting no change", "least_change_taken_as_resolved": "4%"}, "mean coordination number": {"bar": "missed, with an error in a change of 13% (15% among films), against a bar of 10% and 69% for predicting no change", "least_change_taken_as_resolved": "17%"}}}, "atoms_in_the_cell": {"Ga": 5, "Hf": 3, "La": 5, "O": 67, "Ti": 23}, "density_g_per_cm3": 4.978, "youngs_modulus_gpa": 102.337, "mean_coordination": 5.833, "mean_bond_length_angstrom": 2.071, "formation_energy_ev_per_atom": -3.275, "static_dielectric_constant": 33.715, "refractive_index": 2.217, "tauc_gap_ev": 4.238, "bulk_modulus_gpa": 101.31, "shear_modulus_gpa": 38.425, "electronic_dielectric_constant": 4.684, "hse06_gap_between_levels_at_gamma_ev": 4.214, "failures": [], "structure_from_the_learned_potential": {"cubic_cell_side_angstrom": 10.774, "positions_angstrom": {"Ga": [[0.982, 0.888, 8.124], [6.561, 5.54, 7.761], [6.557, 8.848, 9.375], [2.217, 6.166, 6.93], [2.85, 1.152, 1.886]], "Hf": [[1.83, 1.303, 4.762], [2.713, 4.07, 9.249], [8.863, 6.102, 10.083]], "La": [[9.295, 6.678, 3.212], [4.799, 1.222, 7.582], [7.898, 3.298, 1.818], [0.367, 8.845, 5.879], [7.086, 8.69, 5.459]], "O": [[10.743, 9.662, 1.602], [5.753, 1.457, 1.931], [0.459, 6.675, 6.968], [0.971, 6.967, 1.499], [7.755, 5.59, 1.005], [4.8, 9.594, 1.893], [0.903, 4.614, 10.279], [9.109, 9.157, 3.781], [1.924, 4.657, 2.468], [2.851, 4.426, 7.26], [8.4, 0.145, 1.71], [5.376, 4.187, 5.879], [10.469, 2.551, 0.984], [7.611, 9.11, 7.929], [0.681, 1.693, 6.47], [8.474, 10.585, 6.052], [0.597, 10.507, 4.224], [1.329, 1.681, 2.743], [2.579, 10.468, 5.845], [6.642, 10.73, 3.784], [2.446, 10.483, 0.842], [6.988, 9.313, 0.39], [10.598, 7.043, 9.75], [3.354, 5.303, 0.142], [4.014, 6.122, 2.778], [4.705, 8.691, 9.406], [5.096, 7.16, 0.785], [3.644, 0.819, 3.54], [1.474, 2.391, 9.179], [5.158, 9.714, 6.886], [5.52, 3.972, 1.169], [8.547, 2.462, 6.36], [2.596, 10.731, 8.647], [8.442, 5.971, 8.112], [9.203, 1.459, 3.856], [6.952, 2.855, 4.002], [5.908, 1.336, 5.59], [7.217, 0.97, 8.279], [4.221, 3.45, 3.585], [9.091, 4.757, 5.286], [2.69, 5.64, 5.032], [4.422, 3.014, 9.296], [2.742, 7.903, 6.647], [10.556, 4.235, 7.337], [0.733, 3.253, 4.539], [7.133, 7.136, 9.845], [6.684, 7.946, 2.756], [9.67, 1.756, 8.919], [7.174, 5.408, 3.498], [6.786, 6.218, 6.081], [6.852, 3.769, 8.088], [3.374, 2.65, 0.972], [9.852, 4.462, 2.61], [4.787, 8.373, 4.543], [10.615, 10.266, 7.702], [0.63, 7.03, 4.139], [9.153, 7.453, 5.706], [2.661, 8.292, 2.912], [2.477, 6.284, 8.92], [9.207, 9.992, 9.755], [2.482, 8.179, 10.649], [3.384, 2.26, 5.796], [6.987, 2.336, 10.522], [4.738, 0.541, 10.215], [5.065, 5.997, 8.693], [9.001, 4.041, 9.98], [8.932, 7.686, 0.945]], "Ti": [[4.722, 7.99, 2.736], [10.27, 3.15, 6.031], [0.549, 3.444, 2.654], [1.297, 6.454, 10.471], [3.452, 10.03, 10.052], [6.432, 10.506, 2.011], [6.914, 7.245, 1.03], [3.956, 4.45, 1.908], [9.869, 10.594, 3.162], [4.14, 6.851, 9.912], [3.713, 4.034, 5.45], [2.09, 6.36, 3.388], [7.857, 1.326, 5.128], [5.133, 2.358, 0.108], [10.593, 3.003, 10.063], [8.732, 10.606, 7.998], [9.016, 9.539, 0.609], [5.242, 1.766, 3.926], [9.599, 5.951, 6.684], [7.116, 4.637, 5.001], [3.79, 9.145, 5.923], [7.882, 2.605, 8.918], [1.634, 8.778, 1.492]]}}, "structure_relaxed_by_dft": {"cubic_cell_side_angstrom": 10.776, "positions_angstrom": {"Ga": [[0.978, 0.893, 8.141], [6.567, 5.55, 7.767], [6.557, 8.856, 9.374], [2.221, 6.158, 6.923], [2.844, 1.159, 1.876]], "Hf": [[1.831, 1.301, 4.761], [2.716, 4.072, 9.26], [8.874, 6.105, 10.087]], "La": [[9.296, 6.68, 3.22], [4.78, 1.212, 7.572], [7.885, 3.319, 1.82], [0.366, 8.838, 5.904], [7.092, 8.693, 5.463]], "O": [[10.746, 9.664, 1.6], [5.745, 1.472, 1.939], [0.455, 6.658, 6.97], [0.983, 6.96, 1.501], [7.767, 5.596, 1.003], [4.816, 9.597, 1.912], [0.892, 4.626, 10.276], [9.11, 9.17, 3.771], [1.913, 4.642, 2.473], [2.862, 4.414, 7.268], [8.401, 0.148, 1.723], [5.382, 4.178, 5.875], [10.467, 2.554, 0.982], [7.626, 9.103, 7.926], [0.689, 1.69, 6.472], [8.47, 10.592, 6.056], [0.611, 10.494, 4.242], [1.315, 1.669, 2.746], [2.617, 10.492, 5.85], [6.653, 10.743, 3.784], [2.452, 10.477, 0.844], [6.989, 9.31, 0.4], [10.6, 7.062, 9.749], [3.344, 5.301, 0.145], [4.002, 6.125, 2.779], [4.701, 8.689, 9.423], [5.095, 7.152, 0.792], [3.643, 0.837, 3.535], [1.476, 2.403, 9.186], [5.166, 9.702, 6.905], [5.516, 3.981, 1.154], [8.543, 2.458, 6.373], [2.597, 10.737, 8.663], [8.451, 5.979, 8.111], [9.225, 1.461, 3.876], [6.965, 2.845, 4.002], [5.905, 1.338, 5.596], [7.21, 0.965, 8.287], [4.227, 3.467, 3.579], [9.091, 4.751, 5.28], [2.686, 5.64, 5.032], [4.418, 3.006, 9.296], [2.726, 7.907, 6.634], [10.549, 4.219, 7.341], [0.732, 3.25, 4.54], [7.145, 7.139, 9.853], [6.685, 7.918, 2.767], [9.67, 1.76, 8.92], [7.177, 5.384, 3.494], [6.798, 6.215, 6.07], [6.86, 3.776, 8.089], [3.376, 2.661, 0.966], [9.851, 4.466, 2.617], [4.795, 8.374, 4.55], [10.61, 10.276, 7.71], [0.643, 7.048, 4.139], [9.158, 7.445, 5.685], [2.666, 8.295, 2.9], [2.481, 6.28, 8.92], [9.194, 10.007, 9.767], [2.482, 8.182, 10.648], [3.392, 2.271, 5.772], [6.988, 2.336, 10.515], [4.748, 0.538, 10.228], [5.067, 6.013, 8.698], [8.999, 4.046, 9.974], [8.935, 7.69, 0.949]], "Ti": [[4.727, 7.985, 2.741], [10.266, 3.136, 6.029], [0.538, 3.437, 2.658], [1.295, 6.467, 10.46], [3.452, 10.03, 10.065], [6.441, 10.531, 2.011], [6.915, 7.241, 1.03], [3.952, 4.454, 1.894], [9.894, 10.602, 3.169], [4.136, 6.857, 9.925], [3.712, 4.046, 5.447], [2.084, 6.36, 3.37], [7.855, 1.323, 5.129], [5.139, 2.352, 0.097], [10.589, 3.02, 10.067], [8.732, 10.612, 8.002], [9.011, 9.545, 0.62], [5.231, 1.789, 3.933], [9.599, 5.944, 6.674], [7.12, 4.626, 5.006], [3.798, 9.142, 5.925], [7.885, 2.6, 8.91], [1.631, 8.771, 1.488]]}}, "run_times": ["melt and quench on the learned potential PET-MAD-S 1.6 (with VASP's single points, to correct its pressure), 6 runs (101 to 103 atoms): 7,504 to 7,943 s each on 4 vCPUs (AMD EPYC).", "r²SCAN+rVV10 relaxation in VASP, 6 runs (101 to 103 atoms): 830 to 10,174 s each on 16 vCPUs (AMD EPYC, Intel Xeon).", "r²SCAN response to a field in VASP, 4 runs (101 to 103 atoms): 1,297 to 3,563 s each on 16 vCPUs (AMD EPYC, Intel Xeon).", "r²SCAN response to a field in VASP (again, by damped steps, as the Born charges had missed their sum rule) (101 atoms): 3,183 s on 16 vCPUs (AMD EPYC).", "r²SCAN+rVV10 force constants in VASP, 4 runs (101 to 103 atoms): 1,189 to 2,107 s each on 16 vCPUs (AMD EPYC, Intel Xeon).", "r²SCAN+rVV10 elastic constants in VASP, 6 runs (101 to 103 atoms): 2,240 to 5,141 s each on 16 vCPUs (AMD EPYC, Intel Xeon).", "HSE06 levels in VASP, 4 runs (101 to 103 atoms): 317 to 646 s each on 16 vCPUs (AMD EPYC).", "r²SCAN optical spectrum in VASP, 4 runs (101 to 103 atoms): 819 to 1,169 s each on 16 vCPUs (AMD EPYC, Intel Xeon)."]}